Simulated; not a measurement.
{"formula": "Ni3RhO6", "space_group": "R-3", "property": "magnetic ground state among collinear orders", "method": {"name": "r²SCAN+U (U = 2.4 eV on Ni)", "program": "dft", "known_error": "On oxides and halides with a U in our tests, it told rightly whether a magnet has a net moment or is an antiferromagnet in 158 of 184, missed measured ordered moments by 0.3 μB on average, and gave an order to 10 of 11 that really have none. Its competing phases and elements may have used any of our builds. Put on one zero, their energies agreed within 0.13 meV per atom in nine of ten, but about one magnetic run in fifty ended in another state."}, "notes": ["The moments are spins alone, and a site's is that within a sphere whose radius is about 0.4 of its atom's shortest bond. That holds only a third to three quarters of a 4d or 5d ion's spin.", "A label such as Rh1 counts that element's sites, in the structure's order.", "The polarisation is averaged over about 0.1 eV."], "caution": "Some of these results are doubtful; see the notes after them.", "structure": {"cell": {"a": 8.409, "c": 10}, "sites": [["Ni", "18f", 0.0426, 0.2647, 0.2065], ["Rh", "3a", 0, 0, 0], ["Rh", "3b", 0, 0, 0.5], ["O", "18f", 0.0203, 0.1881, 0.8755], ["O", "18f", 0.0215, 0.2043, 0.3969]], "relaxed_in": "r²SCAN+U (U = 2.4 eV on Ni)", "starting_structure": "a calculated one from the Alexandria database"}, "values": {"magnetic_order": "ferrimagnetic", "kind_of_order_is_decided_in_this_method": true, "net_moment_μB_per_formula_unit": 3.0, "magnetisation_T": 0.34, "site_moments_μB": {"Ni": 1.49, "Rh1": -0.77, "Rh2": -0.91, "O1": -0.1, "O2": -0.11}, "spin_polarisation_at_fermi_level_percent": 100, "whole_band_gap_of_the_insulating_spin_eV": 2.94, "list_of_orders": [{"order": "the ground state's order (spins opposed in all of the Ni–Rh1 pairs at 2.92 Å, none of the Ni–Ni pairs at 3.12 Å, all of the Ni–Rh2 pairs at 3.59 Å and all of the Ni–Rh1 pairs at 3.71 Å)", "energy_meV_per_magnetic_atom": 0}, {"order": "spins opposed in 5/6 of the Ni–Rh1 pairs at 2.92 Å, 1/3 of the Ni–Ni pairs at 3.12 Å, 5/6 of the Ni–Rh2 pairs at 3.59 Å and 5/6 of the Ni–Rh1 pairs at 3.71 Å", "energy_meV_per_magnetic_atom": 21}, {"order": "spins opposed in 2/3 of the Ni–Rh1 pairs at 2.92 Å, 4/9 of the Ni–Ni pairs at 3.12 Å, 2/3 of the Ni–Rh2 pairs at 3.59 Å and 2/3 of the Ni–Rh1 pairs at 3.71 Å", "energy_meV_per_magnetic_atom": 45}]}, "ground_state": {"method": "r²SCAN+U", "program": "dft", "energy_above_hull_meV_per_atom": 137}, "notes_on_the_results": {"notes": ["By their coarse meshes of k-points, the list's energies can be several meV off.", "Spins are opposed in all of the Ni–Rh1 pairs at 2.92 Å and in all of the Ni–Rh2 pairs at 3.05 Å. The pairs that O bridges at over 140° are Ni–O–Rh at 3.71 Å (141°), all opposed.", "This is the lowest state found from 30 collinear starts. The list's distances and energies, per Ni or Rh atom, are from rougher runs with fewer k-points, on the structure relaxed from parallel spins. Some spins of a parallel start turned over by themselves, so there is no relaxed parallel state to compare with. The list leaves out further states, from +45 up.", "The electrons with a U may settle in several states, and this is the lowest that a search found in this cell.", "It is a half-metal, with its gap in the minority spin.", "The crystal comes out as a metal with its U, which suits insulators: a U favours moments, and an order of charges or orbitals that would open a gap can be missed.", "The ground state leaves out spin–orbit coupling, which is strong on Rh, and can change or remove the moments, and with them the order and any gap."]}}